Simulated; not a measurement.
{"formula": "InAs", "space_group": "F-43m", "property": "the elastic constants, and the bulk, shear and Young's moduli", "method": {"name": "small strains, starting from the crystal as relaxed in r²SCAN+D3", "program": "our DFT code", "run_in": "r²SCAN+D3", "as_run": ["Our DFT code strained the relaxed crystal, in r²SCAN+D3."], "in_general": "The cell is strained slightly along each independent direction, its atoms are relaxed, and the elastic constants are read from the stresses, in the ground state's own method and magnetic order. The moduli are Hill's means for a dense polycrystal at 0 K. They say how a perfect crystal gives at first, and nothing of when it yields or breaks. Our DFT code, VASP or ABINIT gives the forces and stresses, and our own scripts fit the constants to them. Outside our DFT code they also relax the atoms, and they correct VASP's stress for its cutoff."}, "notes": ["Our DFT code strained the relaxed crystal, in r²SCAN+D3."], "values": {"bulk_modulus_in_GPa": 60, "shear_modulus_in_GPa": 29, "Young's_modulus_in_GPa": 75}, "structure": {"cell": {"a": 6.08}, "sites": [["In", "4a", 0, 0, 0], ["As", "4c", 0.25, 0.25, 0.25]], "relaxed_in": "r²SCAN+D3", "starting_structure": "a measured one from the Crystallography Open Database"}, "notes_on_the_results": {"notes": ["Elastic constants in GPa (atoms relaxed under strains of about 1%): C₁₁ = 84.7, C₁₂ = 47.4, C₄₄ = 39.0.", "A polycrystal, by Hill's mean: bulk modulus 59.8 GPa, shear modulus 29.0 GPa, Young's modulus 75.0 GPa, Poisson's ratio 0.29."]}, "run_times": {"this_calculation": ["Our DFT code, r²SCAN+D3 relaxation in a fixed cell for the elastic constants, 2 runs (2 atoms, 19×19×19 k-mesh, 3 steps): 35 to 36 s each on 16 vCPUs (Intel Xeon)."]}}